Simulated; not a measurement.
{"formula": "Sr3BiAs", "space_group": "Pmmn", "property": "refractive index and optical absorption", "method": {"name": "r²SCAN with spin–orbit coupling, by independent particles, with the shift that would give HSE06's gap without the coupling, and without excitons, local fields or phonons", "program": "dft", "known_error": "In our tests it missed 15 measured gaps of compounds of Tl, Pb or Bi by 0.4 eV on average, mostly too low, and eight refractive indices were 4% too high."}, "notes": ["Each transition is smeared by 0.1 eV, which limits how well an onset is placed.", "The remaining notes are on the crystal's structure and ground state.", "Without spin–orbit coupling, the gap in r²SCAN+rVV10 of a compound of Pb, Bi or Po can be far wider than the real one, as it is in PbTe and Bi₂Te₃.", "With spin–orbit coupling a gap in r²SCAN+rVV10 is usually too narrow, so it needn't be nearer the real one than the gap without."], "caution": "The crystal's structure or ground state is in some doubt; see the notes after the results.", "structure": {"origin_choice": 2, "cell": {"a": 4.816, "b": 7.645, "c": 9.748}, "sites": [["Sr", "2a", 0.25, 0.25, 0.0714], ["Sr", "4e", 0.25, 0.012, 0.6596], ["Bi", "2b", 0.25, 0.75, 0.1524], ["As", "2a", 0.25, 0.25, 0.3938]], "relaxed_in": "r²SCAN+rVV10", "starting_structure": "a guess, made by putting other elements into another crystal's structure, and relaxing or resizing it with learned potentials"}, "values": {"refractive_index_at_long_wavelengths": 3.03, "electronic_permittivity": 9.16, "refractive_index_at_589_nm": 3.46, "refractive_index_at_589_nm_by_polarisation": {"along a": 3.34, "along b": 3.49, "along c": 3.61}, "birefringence_at_long_wavelengths": 0.134, "birefringence_at_589_nm": 0.266, "abbe_number": null, "onset_of_direct_absorption_at_1_per_μm_eV": 1.18, "onset_above_band_gap_eV": 0.27, "onset_of_direct_absorption_at_10_per_μm_eV": 1.66, "direct_absorption_at_589_nm_per_μm": 23, "efficiency_of_an_ideal_solar_cell_0.5_μm_thick_by_direct_absorption_percent": 24.1}, "ground_state": {"method": "r²SCAN+rVV10", "program": "dft", "energy_above_hull_meV_per_atom": 0, "magnetic_order": "none"}, "notes_on_the_results": {"notes": ["Every transition is moved up by 0.08 eV, which without the coupling would make the least direct gap 1.25 eV, as in HSE06. The coupling narrows r²SCAN's least direct gap by 0.28 eV, to 0.89 eV, which the shift makes 0.97 eV. It narrows r²SCAN's band gap by 0.29 eV, and the same change turns the 1.19 eV in HSE06 into 0.91 eV.", "Some polarisation reaches 1 per μm at 1.13 eV, and at 1.31 eV all of them do, a spread of 0.18 eV. By axis, it is first reached at 1.15 eV along a, 1.13 eV along b and 1.31 eV along c.", "Up to 8 eV, the mean ε₂, smoothed, has peaks of 11 at 2.9 eV and 8.6 at 4.0 eV.", "Light of 589 nm lies above the direct gap, so the index there is the real part of a complex one, which we haven't tested and which can change fast with the wavelength. The mean index doesn't rise from 656 nm to 486, where it is 3.61 and 3.35, so it has no Abbe number.", "Sunlight (AM1.5G) offers 52.1 mA/cm² above the band gap of 0.91 eV, of which a film 500 nm thick on a mirror, with no reflection at its front, absorbs 42.6 by direct transitions. With only the radiative loss of a perfect absorber with that gap, a film's efficiency would be 24.1%.", "Without the coupling, by the same functional and shift, absorption would reach 1 per μm at 1.36 eV, which is 0.17 eV above its band gap of 1.19 eV; the spread between polarisations would be 0.36 eV; at 589 nm the absorption would be 20 per μm and the index 3.80; a film's efficiency would be 28.1%.", "The remaining notes are on the crystal's structure and ground state.", "Learned potentials relaxed some other structures of this formula and put them higher, and DFT didn't calculate them, so one may still be lower."]}, "run_times": {"this_property": ["r²SCAN single point, 2 runs (10 atoms): 10 s (45 k-points) and 26 s (108 k-points) on 4 vCPUs (AMD EPYC).", "r²SCAN single point with band energies, 2 runs (10 atoms, 45 k-points): 13 s (bands at 15 k-points) and 21 s (bands at 55 k-points) on 4 vCPUs (AMD EPYC).", "HSE06 single point with band energies (10 atoms, 54 k-points, bands at 6 k-points): 34 s on 16 vCPUs (AMD EPYC).", "r²SCAN+SOC single point with band energies (10 atoms, 45 k-points, with a search for the band edges over many further k-points): 13 s on 16 vCPUs (AMD EPYC).", "r²SCAN+SOC single point with independent-particle optics (10 atoms, 72 k-points, 1,944-point k-mesh for the optics, 184 empty bands): 31 min on 32 vCPUs (AMD EPYC).", "r²SCAN single point with independent-particle optics (10 atoms, 72 k-points, 1,944-point k-mesh for the optics, 92 empty bands): 2.4 min on 16 vCPUs (AMD EPYC).", "r²SCAN single point with independent-particle optics (10 atoms, 54 k-points, 92 empty bands): 5.6 min on 4 vCPUs (AMD EPYC).", "Together these used 18 vCPU-hours."]}}